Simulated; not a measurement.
{"formula": "Mo2Te3Se", "space_group": "P3m1", "property": "lattice thermal conductivity", "of": {"temperature_K": 300}, "method": {"name": "the phonons' Boltzmann equation with three-phonon, four-phonon and isotope scattering, and wave-like tunnelling between branches, on forces from r²SCAN+rVV10", "program": "The DFT code, phono3py 4.13 and FourPhonon 1.3, with our own scripts for the force constants", "known_error": "In our test of r²SCAN+rVV10 near 300 K on 14 crystals of layers or chains, and none of molecules, it was typically a factor of 1.4 from the measured value, and mostly too high."}, "notes": ["Te and Se are ordered here on sites with like surroundings, over which a real sample may mix them at random. The conductivity is the ordered model's. Scattering by disorder is left out, so the disordered alloy's may be several times lower, above all where it mixes unlike masses.", "The conductivity is a mean over directions, for the perfect lattice as it is at 0 K, whether or not that survives to this temperature.", "The force constants were fitted to the forces in 186 randomly displaced supercells, with Born charges found by perturbation theory with r²SCAN.", "Across weak bonds the value is the least sure: in three layered crystals, other random supercells moved it by 11 to 24%, and the ratio of the best direction to the worst by up to 37%.", "The strongest bonds set the cubic forces' share, which says little of a loosely held atom.", "The carriers' medians are weighted by the heat that each mode carries, and that of the free path needn't be the product of the other two. These medians follow whichever modes still carry the heat, so more scattering can raise them.", "The carriers' speed along a direction is only its part that way, and the figures that name no direction are of the mean.", "Branches are counted from the lowest at each wavevector.", "The phonons' mesh has 2,205 wavevectors, and a listed mode's share of the heat is that of all its equivalent wavevectors together. The modes nearest Γ also stand for the longer waves that the mesh misses, so their shares, and those of the lowest frequencies, depend on the mesh.", "The grains' walls are taken to scatter every phonon. The values by axis within one grain include tunnelling.", "An element's sites are numbered in the order in which the structure lists them.", "Wavevectors q are in the reciprocal axes of the conventional cell.", "The values leave out spin–orbit coupling.", "The remaining notes are on the crystal's structure and ground state.", "Without spin–orbit coupling, a narrow gap in r²SCAN+rVV10 of a compound of Sb, Te, Hg or Tl can be too wide as well as too narrow."], "caution": "The crystal's structure or ground state is in some doubt; see the notes after the results.", "values": {"conductivity_W_per_m_K": 19, "conductivity_by_axis_W_per_m_K": {"a": 28, "b": 28, "c": 1.6}, "isotopically_pure_conductivity_W_per_m_K": 21, "conductivity_in_100_nm_grains_W_per_m_K": 9.1, "conductivity_by_axis_within_one_100_nm_grain_W_per_m_K": {"a": 14, "b": 14, "c": 0.51}, "frequency_below_which_heat_is_carried_in_100_nm_grains_cm-1": {"50%": 69, "90%": 113}, "percent_of_heat_by_the_lowest_three_branches_in_100_nm_grains": 48, "lattice_thermal_diffusivity_mm2_per_s": 12, "isochoric_heat_capacity_MJ_per_m3_K": 1.6, "heat_carriers": {"median_free_path_nm": 100, "median_speed_km_per_s": 2.3, "median_lifetime_ps": 34, "percent_of_heat_capacity_that_carries_half_the_heat": 3.2}, "heat_carriers_along_the_best_direction": {"median_speed_km_per_s": 2.0, "median_lifetime_ps": 32, "percent_of_heat_capacity_that_carries_half_the_heat": 2.2}, "heat_carriers_along_the_worst_direction": {"median_speed_km_per_s": 1.4, "median_lifetime_ps": 120, "percent_of_heat_capacity_that_carries_half_the_heat": 0.09}, "frequency_below_which_heat_is_carried_cm-1": {"50%": 54, "90%": 99}, "percent_of_heat_by_frequency_cm-1": {"0 to 20": 6, "20 to 40": 24, "40 to 60": 26, "60 to 80": 21, "80 to 100": 12, "100 to 120": 5, "over 120": 4}, "percent_of_heat_by_branch": {"1": 15, "2": 17, "3": 21, "4": 13, "5": 17, "6": 13, "7 to 18": 4}, "modes_that_carry_the_most_heat": [{"branch": 3, "at": "q = (1/21, 0, 0)", "equivalent_wavevectors": 6, "frequency_cm-1": 23, "speed_km_per_s": 4.3, "lifetime_ps": 210, "percent_of_heat": 3.4}, {"branch": 3, "at": "q = (0, 1/21, 1/5)", "equivalent_wavevectors": 6, "frequency_cm-1": 24, "speed_km_per_s": 4.0, "lifetime_ps": 150, "percent_of_heat": 1.8}, {"branch": 3, "at": "q = (1/21, 0, 1/5)", "equivalent_wavevectors": 6, "frequency_cm-1": 24, "speed_km_per_s": 4.0, "lifetime_ps": 150, "percent_of_heat": 1.8}, {"branch": 5, "at": "q = (1/21, 1/21, 1/5)", "equivalent_wavevectors": 12, "frequency_cm-1": 40, "speed_km_per_s": 3.9, "lifetime_ps": 94, "percent_of_heat": 1.7}, {"branch": 2, "at": "q = (1/21, 0, 0)", "equivalent_wavevectors": 6, "frequency_cm-1": 14, "speed_km_per_s": 2.6, "lifetime_ps": 260, "percent_of_heat": 1.5}, {"branch": 5, "at": "q = (1/21, 1/21, 0)", "equivalent_wavevectors": 6, "frequency_cm-1": 39, "speed_km_per_s": 4.0, "lifetime_ps": 98, "percent_of_heat": 1.0}, {"branch": 5, "at": "q = (1/21, 1/21, 2/5)", "equivalent_wavevectors": 12, "frequency_cm-1": 42, "speed_km_per_s": 3.6, "lifetime_ps": 64, "percent_of_heat": 0.9}, {"branch": 5, "at": "q = (2/21, 1/21, 0)", "equivalent_wavevectors": 12, "frequency_cm-1": 58, "speed_km_per_s": 3.6, "lifetime_ps": 53, "percent_of_heat": 0.7}], "heat_capacity_weighted_anharmonic_linewidth_percent_of_frequency": 0.39, "cubic_forces_at_classical_thermal_displacements_percent_of_harmonic": 13, "four_phonon_percent_of_heat_carrying_phonons_scattering": 3, "tunnelling_percent_of_conductivity": 0}, "structure": {"cell": {"a": 3.481, "c": 13.903}, "sites": [["Mo", "1a", 0, 0, 0], ["Mo", "1b", "1/3", "2/3", 0.4844], ["Te", "1a", 0, 0, 0.3535], ["Te", "1a", 0, 0, 0.6149], ["Te", "1b", "1/3", "2/3", 0.8683], ["Se", "1b", "1/3", "2/3", 0.114]], "relaxed_in": "r²SCAN+rVV10", "starting_structure": "a calculated one from the Materials Project"}, "ground_state": {"method": "r²SCAN+rVV10", "program": "dft", "energy_above_hull_meV_per_atom": 21, "magnetic_order": "none"}, "notes_on_the_results": {"notes": ["The conductivity would be 3% higher without four-phonon scattering, and 14% lower in the relaxation-time approximation.", "Our own correction for the longest sound waves, which phono3py's mesh samples poorly, gives 5% of the conductivity.", "By the fitted force constants, the lowest optical mode at Γ is 24 cm⁻¹, moving the atoms mostly perpendicular to c, with 57% of its kinetic energy on Te (23% on Te3 and 17% on Te1), 30% on Mo (17% on Mo1 and 13% on Mo2) and 14% on Se; and the lowest mode of the waves that double the cell, at A, is 16 cm⁻¹, moving the atoms mostly perpendicular to c, with 68% of its kinetic energy on Te (30% on Te2 and 29% on Te1) and 28% on Mo (22% on Mo2). Under 40 cm⁻¹ the fit can be off by tens of cm⁻¹, and can hide a weak instability. A mode can be low because its atoms are heavy, so these shares needn't show which atom is held most loosely.", "A separate calculation of its harmonic spectrum, by frozen waves, found no imaginary mode at its own wavevectors.", "The remaining notes are on the crystal's structure and ground state.", "Learned potentials relaxed some other structures of this formula and put them higher, and DFT didn't calculate them, so one may still be lower."]}, "run_times": {"this_property": ["Drawing of randomly displaced supercells: 1 s on 4 vCPUs (AMD EPYC).", "r²SCAN+rVV10 single point, 142 runs: from 7 s (24 atoms, 18 k-points) to 20 s (30 atoms, 20 k-points) on 16 vCPUs, summing to 29 min.", "r²SCAN+rVV10 single point, 48 runs (18 atoms): from 17 s (18 k-points) to 24 s (20 k-points) on 4 vCPUs (AMD EPYC), summing to 16 min.", "r²SCAN DFPT permittivity and Born charges with their ground state (6 atoms, 225 k-points, further k-points of its own for the field's response): 53 s on 4 vCPUs (Intel Xeon 6975P-C).", "phono3py and FourPhonon, phonon Boltzmann transport with three-phonon scattering and randomly sampled four-phonon processes, after a fit of force constants to given forces (6 atoms, 2,205 three-phonon q-points): 4.8 min on 16 vCPUs (AMD EPYC).", "Together these used 10 vCPU-hours."]}}